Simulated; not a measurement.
{"formula": "YNbO4", "space_group": "C2/m", "property": "point defect", "of": {"defect": "Y vacancy"}, "method": {"name": "HSE06 supercell at one k-point, with the atoms held where r²SCAN left them after a search in PBEsol, and corrected for its size", "program": "VASP 6.6.1, with our DFT code for the band gap and the permittivities, and pydefect 0.10.1 for the correction"}, "notes": ["Charges from +3 to −3 were calculated, in a supercell of 72 atoms whose images lie 10.2 Å apart. There, at one mean-value k-point, away from Γ, VASP relaxed 64 defect structures with PBEsol, and then, with r²SCAN, the best at each charge that the defect held. A relaxation stops, often at its first step in the second functional, once it is predicted to gain under 4 meV more in the first or 8 meV in the second, and that gain is counted. One that runs out of steps may have up to 50 meV left. The size correction (after Kumagai and Oba) uses a static permittivity taken as 12 to over 200 by axis. In our DFT code's perturbation theory with r²SCAN a polar vibration is imaginary, at 29i cm⁻¹, so the crystal has no static permittivity of its own, and that vibration is taken as real and very soft.", "Each charge's spin was chosen at a k-point that splits degenerate levels, and in PBEsol unless another came close there, so a higher one may be the true one. Only the nearest neighbours are listed, so longer bonds may be left out.", "In such a compound of Nb, HSE06's gap may be too wide as well as too narrow, and the levels' depths err with it.", "The remaining notes are on the crystal's structure and ground state.", "In a wide-gap oxide of Ti, V, Nb, Ta, Mo or W, the gap in r²SCAN is typically 0 to 15% below the measured edge of absorption, by our tests."], "caution": "Some of these results are doubtful; see the notes after them.", "structure": {"cell": {"a": 13.476, "b": 3.975, "c": 7.14, "beta": 106.32}, "sites": [["Y", "4i", 0.1956, 0, 0.2866], ["Nb", "4i", 0.0974, 0, 0.7049], ["O", "4i", 0.0486, 0, 0.3682], ["O", "4i", 0.1329, 0, 0.9693], ["O", "4i", 0.2398, 0, 0.6391], ["O", "4i", 0.3778, 0, 0.3107]], "relaxed_in": "r²SCAN", "starting_structure": "a calculated one from the Open Quantum Materials Database"}, "values": {"host_band_gap_eV": 4.87, "stable_charges": [3, 2, 1, -3], "further_charges_may_be_stable": true, "transition_levels": [{"charges": "+3/+2", "above_valence_band_eV": 0.29, "below_conduction_band_eV": 4.58}, {"charges": "+2/+1", "above_valence_band_eV": 1.37, "below_conduction_band_eV": 3.5}, {"charges": "+1/-3", "above_valence_band_eV": 1.78, "below_conduction_band_eV": 3.09}]}, "ground_state": {"method": "r²SCAN", "program": "our DFT code", "energy_above_hull_meV_per_atom": 116, "magnetic_order": "none"}, "notes_on_the_results": {"notes": ["By its imaginary polar vibration the perfect crystal would distort at 0 K, and these numbers are for the undistorted form.", "VASP then ran HSE06 on eight of the defect's structures and on the perfect cell, with the atoms held. Those are the states that were stable in r²SCAN or might become so, and the hybrid hasn't tested any other charge. The valence-band top is the perfect cell's highest level, moved by r²SCAN's step from its k-point to the true top, and the gap of 4.9 eV is HSE06's by our DFT code.", "As the Fermi level rises through the gap, the defect's charge goes from +3 to +2, then +1, then −3. (+3/+2) lies 0.29 eV above the valence-band top and 4.58 eV below the conduction-band bottom. (+2/+1) lies 1.37 eV above the valence-band top and 3.50 eV below the conduction-band bottom. (+1/−3) lies 1.78 eV above the valence-band top and 3.09 eV below the conduction-band bottom. It takes more than one electron at once (negative U), and there the charge 0 lies 0.09 eV higher, −1 lies 0.97 eV higher and −2 lies 0.65 eV higher.", "Counting from the valence-band top, the study from r²SCAN's energies, in the same gap, has (+3/+2) at 0.89 eV; (+2/+1) at 1.35 eV; (+1/−3) at 1.70 eV.", "At a charge of −3, its 6 nearest O (at first 2.17 to 2.42 Å away) move by up to 0.4 Å outwards. At a charge of +1, with two unpaired electrons and 95% of the atoms' spin on two O, one O atom nearby moves 1.8 Å towards the site, and then has 1 O at 1.23 Å. At a charge of +2, with one unpaired electron and 94% of the atoms' spin on three O, one O atom nearby moves 2.3 Å, into the empty site, and then has 2 O at 1.36 to 1.38 Å. At a charge of +3, one O atom nearby moves 2.4 Å, into the empty site, and then has 2 O at 1.33 Å.", "At a charge of +3, HSE06 leaves a force of 2.4 eV/Å, net of any in the perfect cell, on an atom, so that state might gain up to some tenths of an eV by relaxing.", "At a charge of −1 or above, the vacancy's holes can bond the anions around it in many ways. So further starting structures brought those anions together, or moved one towards the empty site. The most promising new structures, if any, were also relaxed in r²SCAN, and count where it finds them clearly lower. A still lower one isn't ruled out. That near the valence-band top, and at so high a charge, (+3/+2) may not lie in the gap at all, given the error of the correction for the cell's size.", "The remaining notes are on the crystal's structure and ground state.", "The crystal lies 116 meV per atom above another structure of this formula, a measured one (COD 1530910) in space group C2/c."], "on_the_method": {"known_error": "This sort of defect wasn't checked systematically, but donors' levels deeper than 0.1 eV were 0.3 eV from measured ones on average, and anion vacancies' 0.5 eV."}}, "run_times": {"this_property": ["Our DFT code, r²SCAN single point (12 atoms, 60 k-points): 14 s on 4 vCPUs (Intel Xeon).", "Our DFT code, HSE06 single point with band energies (12 atoms, 36 k-points, bands at 2 k-points): 21 s on 16 vCPUs (AMD EPYC).", "Our DFT code, r²SCAN single point with band energies (12 atoms, 108 k-points, bands at 4 k-points): 11 s on 4 vCPUs (Intel Xeon).", "Our DFT code, r²SCAN DFPT Γ-point phonons, permittivity and Born charges with their ground state (12 atoms, 60 k-points, further k-points of its own for the field's response): 20 s on 16 vCPUs (AMD EPYC).", "pydefect, finite-size charge corrections, 85 runs: 2 to 13 s each on 4 vCPUs, summing to 5.8 min.", "Its runs, timed or not, include those on the perfect crystal, and the semilocal search for the defect's structures."]}}